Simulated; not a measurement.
{"formula": "Ta2RuSi2", "space_group": "P4/mbm", "property": "band gap", "method": {"name": "HSE06, without phonons or spin–orbit coupling, but for the values that name the coupling", "program": "dft", "known_error": "In our tests HSE06 closed several narrow gaps, of up to 0.3 eV, and an optical one of 0.75 eV. A zero can also be false where the real crystal has a lower symmetry."}, "values": {"band_gap_eV": 0.0, "band_gap_with_spin_orbit_eV": 0.0}, "structure": {"cell": {"a": 6.058, "c": 4.071}, "sites": [["Ta", "4g", 0.1604, 0.6604, 0], ["Ru", "2b", 0, 0, 0.5], ["Si", "4h", 0.362, 0.862, 0.5]], "relaxed_in": "r²SCAN", "starting_structure": "a calculated one from the Alexandria database"}, "ground_state": {"method": "r²SCAN", "program": "dft", "energy_above_hull_meV_per_atom": 72, "band_gap_eV": 0.0, "band_gap_with_spin_orbit_eV": 0.0, "magnetic_order": "none"}, "notes_on_the_results": {"notes": ["The valence and conduction bands overlap, by at least 0.07 eV.", "When HSE06 is made self-consistent with spin–orbit coupling, any gap is still under 0.05 eV."]}, "run_times": {"this_property": ["HSE06 single point with band energies (10 atoms, 175 k-points, bands at 13 k-points): 26 s on 16 vCPUs (AMD EPYC).", "HSE06+SOC single point with band energies (10 atoms, 175 k-points, bands at 3 k-points): 1.8 min on 32 vCPUs (AMD EPYC).", "Together these used 65 vCPU-minutes."]}}